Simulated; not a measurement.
{"formula": "BiGaSe3", "space_group": "P2_1/m", "property": "band gap", "method": {"name": "HSE06, without phonons or spin–orbit coupling, but for the values that name the coupling", "program": "dft", "known_error": "In our tests on 56 compounds of Tl, Pb or Bi, HSE06 without spin–orbit coupling missed the measured gap by 0.5 eV on average, and was usually too wide."}, "notes": ["HSE06's band edges were sought on its k-mesh, at points where the ground state's bands lie at or near their edges, and where its own levels pointed to a narrower gap. So a place that symmetry doesn't fix is usually taken from those bands, and is only rough.", "The change that spin–orbit coupling makes to the gap is from HSE06 made self-consistent with it.", "In our tests on 16 gaps under 4 eV, HSE06 with the coupling was 0.2 eV narrower than measured on average, and it can be 1 eV narrower in an ionic crystal.", "Coordinates of k are in the reciprocal axes of the conventional cell.", "The remaining notes are on the crystal's structure and ground state.", "The ground state's two gaps alone don't show whether spin–orbit coupling has inverted the bands."], "caution": "The crystal's structure or ground state is in some doubt; see the notes after the results.", "values": {"band_gap_eV": 1.0, "gap_type": "indirect", "valence_top_at": "near k = (0.5, 0.12, 0)", "conduction_bottom_at": "Γ", "least_direct_gap_eV": 1.24, "least_direct_gap_at": "near k = (0, 0, 0.23)", "band_gap_with_spin_orbit_eV": 0.69, "least_direct_gap_with_spin_orbit_eV": 0.93}, "structure": {"cell": {"a": 7.664, "b": 3.89, "c": 10.045, "beta": 89.85}, "sites": [["Bi", "2e", 0.2114, 0.25, 0.0657], ["Ga", "2e", 0.4475, 0.25, 0.6215], ["Se", "2e", 0.01, 0.25, 0.8204], ["Se", "2e", 0.5048, 0.25, 0.8479], ["Se", "2e", 0.7086, 0.25, 0.4728]], "relaxed_in": "r²SCAN+rVV10", "starting_structure": "a calculated one from the Alexandria database"}, "ground_state": {"method": "r²SCAN+rVV10", "program": "dft", "energy_above_hull_meV_per_atom": 102, "band_gap_eV": 0.7, "band_gap_with_spin_orbit_eV": 0.45, "magnetic_order": "none"}, "notes_on_the_results": {"notes": ["The remaining notes are on the crystal's structure and ground state.", "Another structure of this formula, one from Alexandria in space group Ama2, lies 67 meV per atom below the crystal."]}, "run_times": {"this_property": ["HSE06 single point with band energies, 3 runs (10 atoms): from 16 s (18 k-points, bands at 7 k-points) to 29 s (72 k-points, bands at 6 k-points) on 16 vCPUs (AMD EPYC), summing to 73 s.", "HSE06+SOC single point with band energies (10 atoms, 36 k-points, bands at 3 k-points): 2.1 min on 32 vCPUs (AMD EPYC).", "Together these used 88 vCPU-minutes."]}}